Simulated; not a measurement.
{"step": "PF3* → PF2* + F*", "face": "δ-Ni₂Si(100)", "about": "Part of a network of reactions for the thermal atomic layer deposition of Ni2Si on itself. The slab was cut from the crystal at rev-vdW-DF2's lattice (a = 5.016, b = 3.715, c = 7.040 Å), and is 6.9 Å thick, with its lowest 44% of atoms held and Ni outermost. In rev-vdW-DF2 it had the lowest surface energy, by only 1 to 3%, of 57 endings of 9 low-index faces that aren't polar, each in its smallest cell, at chemical potentials midway between those of the film's equilibria with its two neighbouring solids. In rev-vdW-DF2's tests of this slab with Cl, CO and an adatom, a finer k-mesh than the energies' moved an energy of adsorption by up to 0.007 eV (0.5%), a wider cell (where the site was the same) by 0.009 eV (0.7%), and more held layers by 0.07 eV (5.0%), where the percentages are of those energies' mean size. The film is taken to be this form of the crystal, though it may grow in another, or be amorphous.", "method": "Plane-wave PAW DFT in our DFT code. rev-vdW-DF2 made the structures and vibrations, from starts that learned potentials proposed, and r²SCAN+rVV10, optB88-vdW and RPBE are single points on those structures. optB88-vdW is close kin to rev-vdW-DF2, so their agreement shows little, and RPBE has no dispersion, so it binds large fragments too weakly. A star marks what is adsorbed. Each fragment is alone in its cell on a clean face, where a film that grows is crowded and rough. Energies are electronic, with no zero-point energy unless they say so. The slab is Ni48Si24, with its lowest 32 atoms held, in a cell of 1.05 nm² by 22.5 Å, with a dipole correction. Its k-mesh is 2×2 shifted for structures and 3×3 for energies, which are extrapolated from a Gaussian smearing of 0.2 eV. Each energy had a search for lower electronic states. rev-vdW-DF2's also tested for a magnet, and the other methods have spin only where it found one. Wavenumbers are with the slab held still, so by the reduced mass the stretch of a bond to one of its atoms is too low, by up to about half where that atom is much the lighter. Reactants and products are each at their lowest found, and apart, from runs that aren't among those timed here. Free molecules and solids were relaxed in rev-vdW-DF2 too, in cells and meshes of their own, and each method has one cutoff for them and the slab. Atoms count as bonded within 1.22 times the sum of their covalent radii plus 0.1 Å, and hollows of different stacking aren't told apart.", "search": "The learned potential PET-MAD began 18 scans and 40 guesses with the bonds half made, and refined the lowest, which it also tried at 24 other places. Another learned potential climbed from 32 copies of the lowest tops. DFT tried 3 of the lowest paths, and a lower one may exist. Moves between sites and conformers are taken to be faster than the step. One calculator jumped between all these structures, which is the likely cause of any warning on its trajectory's energy.", "known_errors": ["Against 15 barriers of small molecules on Ru, Rh, Ir and NiAl, derived from measurements (three are those of functionals that match molecular beams, one of them RPBE), the mean absolute error was 0.41 eV (46% of the mean size) in rev-vdW-DF2, 0.50 (55%) in r²SCAN+rVV10, 0.35 (39%) in optB88-vdW and 0.16 (18%) in RPBE. On average rev-vdW-DF2 put the 7 from the gas 0.56 eV (77%) too low, the 5 splittings on the surface 0.29 eV (31%) too low and the 3 recombinations 0.28 eV (22%) too high. In rev-vdW-DF2, 29 differences between them of over 0.2 eV (0.87 on average) were 58% off, and 86% had the right sign. So rev-vdW-DF2 missed our pass mark (0.2 eV and 25%, with differences under 50% off and 85% right in sign). RPBE met it. Trends between faces are barely tested. No measured case had a halogen, a precursor or a large ligand, or was on Mo or a silicide.", "A random 162 steps were searched again on PET-MAD alone, about three times as hard and from another seed. In rev-vdW-DF2 its top was over 0.1 eV lower (about 14% of a typical barrier) in 24, and that much higher in 11. Only 10 of the lower ones were converged saddles that lead to the products, and those were at most 0.5 eV lower.", "As a test of the program alone, VASP made r²SCAN+rVV10 single points on the same structures for 1099 steps of smaller fragments without spin. Its barriers differed from our DFT code's by a mean 0.004 eV (0.6% of their mean size), and by at most 0.03."], "outcome": "The top is a saddle that was converged on DFT's forces, with a negative curvature along its mode. DFT relaxations from its two sides gave the structures before and after it. Those could stop at 0.05 eV/Å, so either may be a shelf and no true minimum.", "top_above_the_reactants_eV": {"rev-vdW-DF2": 1.16, "r²SCAN+rVV10": 1.28, "optB88-vdW": 1.16, "RPBE": 1.35, "range": "0.19 eV, 15% of their mean size (0.12 eV without RPBE)"}, "top_above_the_free_molecule_eV": {"rev-vdW-DF2": -0.48, "r²SCAN+rVV10": -0.7, "optB88-vdW": -0.47, "RPBE": 0.19, "range": "0.89 eV, 193% of their mean size (0.23 eV without RPBE)", "signs": "differ, but only by RPBE's"}, "reaction_energy_eV": {"rev-vdW-DF2": -0.07, "r²SCAN+rVV10": -0.04, "optB88-vdW": -0.06, "RPBE": 0.06, "range": "0.13 eV, of values near zero (0.03 eV without RPBE)", "signs": "differ, but only by RPBE's"}, "rates": {"about": "By transition-state theory, at kT/h over the highest in free energy of the top and the two sides, with no tunnelling, diffusion or count of equivalent paths. Where two fragments meet, a constant is per site, and is to be multiplied by both coverages. The adsorbate's atoms vibrate harmonically on a rigid slab, with imaginary modes and those under 50 cm⁻¹ raised to that, which understates the entropy of what is loosely bound.", "°C": [200, 300, 400], "forward": {"rev-vdW-DF2_zero_point_change_to_the_top_eV": -0.05, "rev-vdW-DF2_prefactor_over_the_top_at_300_°C_per_s": "4.2e+12", "log10_rate_constant_per_s": {"rev-vdW-DF2": [0.7, 2.9, 4.4], "r²SCAN+rVV10": [-0.5, 1.8, 3.5], "optB88-vdW": [0.8, 2.9, 4.4], "RPBE": [-1.3, 1.2, 2.9], "range": [2.1, 1.7, 1.5], "range_without_RPBE": [1.3, 1.1, 0.9]}}, "backward": {"rev-vdW-DF2_zero_point_change_to_the_top_eV": -0.01, "rev-vdW-DF2_prefactor_over_the_top_at_300_°C_per_s": "3.9e+12", "log10_rate_constant_per_s": {"rev-vdW-DF2": [-0.4, 1.8, 3.4], "r²SCAN+rVV10": [-1.4, 1.0, 2.8], "optB88-vdW": [-0.4, 1.9, 3.5], "RPBE": [-1.1, 1.3, 3.0], "range": [1.0, 0.9, 0.7], "range_without_RPBE": [1.0, 0.9, 0.7]}}, "from_the_gas": {"about": "Of an ideal gas that is trapped at every collision, and then either leaves or takes this step, on 15 sites a nm².", "collisions_per_site_and_s_at_10_Pa": [8600.0, 7800.0, 7200.0], "log10_chance_per_collision": {"rev-vdW-DF2": [-0.1, -0.3, -0.5], "r²SCAN+rVV10": [0.0, 0.0, 0.0], "optB88-vdW": [-0.1, -0.3, -0.6], "RPBE": [-6.4, -5.8, -5.4], "range": [6.4, 5.8, 5.4], "range_without_RPBE": [0.1, 0.3, 0.6]}}}, "in_rev-vdW-DF2": {"apart": {"PF3*": "P to 1 Ni", "F*": "F to 1 Si", "PF2*": "P to 2 Ni and 1 Si"}, "along_the_path": {"before": {"eV_against_the_top_on_the_structures_mesh": -1.15, "parting_F1–P2_Å": 1.58, "bonded": "P to 1 Ni"}, "top": {"eV_against_the_top_on_the_structures_mesh": 0.0, "parting_F1–P2_Å": 2.13, "bonded": "F to 1 Si; P to 1 Ni"}, "after": {"eV_against_the_top_on_the_structures_mesh": -0.4, "parting_F1–P2_Å": 3.18, "bonded": "F to 1 Si; P to 1 Ni"}}, "at_the_top": {"bonds_to_the_slab_Å": {"F1–Si(s)": [1.81], "P2–Ni(s)": [1.99]}, "own_bonds_Å": {"F1–P2": 2.13, "P2–F3": 1.58, "P2–F4": 1.58}, "bader_charge_e": -0.5, "bader_charges_e": {"F1": -0.81, "P2": 1.88, "F3": -0.78, "F4": -0.78}, "work_function_eV": {"clean": 4.95, "with_it": 4.91}, "d_band_centre_of_the_bonded_atoms_when_clean_eV": -1.33, "largest_move_of_a_slab_atom_Å": 0.13, "wavenumbers_cm-1": "219i 34 84 86 149 217 217 235 381 445 816 833", "structure_Å": "F1 0.00 0.00 1.22; P2 1.38 1.46 1.91; F3 0.24 1.98 2.87; F4 1.96 0.35 2.87; Si(s) 0.26 0.27 -0.55; Ni(s) 1.87 1.98 0.05"}}, "notes": ["No barrier was sought between the gas and its adsorbed state."], "run_times": ["a search for a fragment's poses with the learned potential PET-MAD (76 atoms): 538 s on 16 vCPUs (AMD EPYC).", "a search for a step's saddles with the learned potential PET-MAD (76 atoms): 1,370 s on 16 vCPUs (AMD EPYC).", "rev-vdW-DF2 search for a saddle and its ends in our DFT code, with the learned potential PET-MAD choosing the steps, 2 runs (76 atoms): 465 to 2,556 s each on 16 vCPUs (AMD EPYC).", "rev-vdW-DF2 relaxation of a slab in our DFT code (72 atoms): 23 s on 16 vCPUs (AMD EPYC).", "rev-vdW-DF2 single point on a slab in our DFT code, with a search for lower electronic states, 3 runs (72 to 76 atoms): 21 to 309 s each on 16 vCPUs (AMD EPYC).", "r²SCAN+rVV10 single point on a slab in our DFT code, with a search for lower electronic states, 2 runs (72 to 76 atoms): 89 to 151 s each on 16 vCPUs (AMD EPYC).", "optB88-vdW single point on a slab in our DFT code, with a search for lower electronic states, 2 runs (72 to 76 atoms): 32 to 38 s each on 16 vCPUs (AMD EPYC).", "RPBE single point on a slab in our DFT code, with a search for lower electronic states, 2 runs (72 to 76 atoms): 26 to 87 s each on 16 vCPUs (AMD EPYC, Intel Xeon).", "searches for saddles and their ends with a learned potential, and not DFT (76 atoms): 16 s on one shared H100.", "rev-vdW-DF2 force constants of an adsorbate by finite differences in our DFT code (76 atoms): 367 s on 16 vCPUs (Intel Xeon)."]}